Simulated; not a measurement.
{"formula": "Ta3Nb4W4", "space_group": "C2/m", "property": "electric field gradients and quadrupole couplings", "method": {"name": "r²SCAN", "program": "dft", "known_error": "In our tests on 74 crystals, 83 quadrupole couplings of various elements lay typically 10% from the measured ones, and within 25% four times in five, though small ones can be far off."}, "notes": ["The gradients are for atoms at rest. Vzz is the tensor's principal value of largest size. A coupling is the size of eQVzz/h, for the isotope's tabulated quadrupole moment Q (Stone, IAEA, INDC(NDS)-0833, 2021). A site's number counts its element's sites in the structure's order.", "Spin–orbit coupling is left out, which can move the gradients at and beside Ta and W. In our tests it moved some heavy elements' by next to nothing, and Bi's in Bi₂Se₃ by over half.", "We haven't compared a gradient at W1 and W2 with measurement, so the known error doesn't cover it."], "caution": "Some of these results are doubtful; see the notes after them.", "structure": {"cell": {"a": 29.063, "b": 4.589, "c": 2.824, "beta": 93.42}, "sites": [["Ta", "2a", 0, 0, 0], ["Ta", "4i", 0.3624, 0, 0.9144], ["Nb", "4i", 0.1831, 0, 0.4614], ["Nb", "4i", 0.4534, 0, 0.622], ["W", "4i", 0.0919, 0, 0.7193], ["W", "4i", 0.272, 0, 0.1826]], "relaxed_in": "r²SCAN", "starting_structure": "a calculated one from the Alexandria database"}, "values": {"sites": {"Ta1": {"Vzz_1e21_V_per_m2": -11.1, "asymmetry": 0.43, "isotope": "181Ta", "quadrupole_coupling_size_MHz": 853, "highest_NQR_line_MHz": 179}, "Ta2": {"Vzz_1e21_V_per_m2": null}, "Nb1": {"Vzz_1e21_V_per_m2": -2.14, "asymmetry": 0.97, "Vzz_axis": "towards a neighbouring W", "isotope": "93Nb", "quadrupole_coupling_size_MHz": 16.6, "highest_NQR_line_MHz": 2.54}, "Nb2": {"Vzz_1e21_V_per_m2": -2.55, "asymmetry": 0.89, "Vzz_axis": "along b", "isotope": "93Nb", "quadrupole_coupling_size_MHz": 19.7, "highest_NQR_line_MHz": 3.06}, "W1": {"Vzz_1e21_V_per_m2": -3.75, "asymmetry": 0.22}, "W2": {"Vzz_1e21_V_per_m2": -4.5, "asymmetry": 0.75}}}, "ground_state": {"method": "r²SCAN", "program": "dft", "energy_above_hull_meV_per_atom": 36, "magnetic_order": "none"}, "notes_on_the_results": {"notes": ["In 10²¹ V/m², Vzz comes out as +0.94 (asymmetry 0.03) at Ta2. That isn't given as a value, since it changes much with the k-points.", "At Nb1, a coarser mesh of k-points changes the gradient by 6%.", "At Nb2, a coarser mesh of k-points changes the gradient by 15%.", "By Löwdin's projections, Nb1's d orbitals hold 4.40 electrons, and dxy + dx²−y² − (dxz + dyz)/2 − dz² is 0.00, with z along the axis of Vzz; Nb2's d orbitals hold 4.41 electrons, and dxy + dx²−y² − (dxz + dyz)/2 − dz² is −0.01, with z along the axis of Vzz. These counts move charge from anions to cations, so they compare only between sites with like neighbours, and to about 0.03 electron. A positive imbalance makes Vzz more positive, but uneven p orbitals, which aren't counted, often outweigh it.", "At Ta1, W1 and W2, a coarser mesh of k-points may change the gradient by up to a quarter, or by 0.04 × 10²¹ V/m² where it is small.", "Where the asymmetry is near 1, Vzz's sign and axis say little."]}, "run_times": {"this_property": ["r²SCAN single point with electric field gradients, 2 runs (11 atoms): 14 s (504 k-points) and 19 s (990 k-points) on 16 vCPUs (AMD EPYC).", "r²SCAN single point (11 atoms, 480 k-points): 24 s on 16 vCPUs (AMD EPYC).", "Together these used 15 vCPU-minutes."]}}